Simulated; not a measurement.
{"formula": "TmBi2O4Br", "space_group": "P4/mmm", "property": "electric field gradients and quadrupole couplings", "method": {"name": "r²SCAN", "program": "our DFT code", "known_error": "In our tests on 74 crystals, 83 quadrupole couplings of various elements lay typically 10% from the measured ones, and within 25% four times in five, though small ones can be far off."}, "notes": ["The gradients are for atoms at rest. Vzz is the tensor's principal value of largest size. A coupling is the size of eQVzz/h, for the isotope's tabulated quadrupole moment Q (Stone, IAEA, INDC(NDS)-0833, 2021, and for Bi arXiv:2503.19488). The gradients are calculated with harder PAW data than usual, which can change the gradients at elements other than Bi by about a tenth.", "Spin–orbit coupling is left out, which can move the gradients at and beside Bi. In our tests it moved some heavy elements' by next to nothing, and Bi's in Bi₂Se₃ by over half.", "Any hyperfine field from the 4f moments of Tm is left out.", "The remaining notes are on the crystal's structure and ground state.", "Tm is calculated as trivalent, with its 4f electrons held in the core, so their moment and levels are left out. Its PAW file is pslibrary's, regenerated with an added f projector that was set by agreement with VASP.", "Tm's empty 4f level may really lie below the conduction band, and narrow the gap.", "The gap in r²SCAN is typically 20 to 30% too narrow, by our tests.", "With spin–orbit coupling a gap in r²SCAN is usually too narrow, so it needn't be nearer the real one than the gap without.", "The ground state's values with spin–orbit coupling are our DFT code's without it, plus the changes that VASP finds in r²SCAN, since our DFT code can't add it with our PAW files that hold 4f electrons in the core."], "caution": "Some of these results are doubtful; see the notes after them.", "values": {"sites": {"Tm": {"Vzz_1e21_V_per_m2": null}, "Bi": {"Vzz_1e21_V_per_m2": -24.8, "asymmetry": 0.0, "Vzz_axis": "along c", "isotope": "209Bi", "quadrupole_coupling_size_MHz": 253, "highest_NQR_line_MHz": 42.1}, "O": {"Vzz_1e21_V_per_m2": 6.11, "asymmetry": 0.92, "isotope": "17O", "quadrupole_coupling_size_MHz": 3.78, "highest_NQR_line_MHz": 1.01}, "Br": {"Vzz_1e21_V_per_m2": 5.19, "asymmetry": 0.0, "isotope": "79Br", "quadrupole_coupling_size_MHz": 38.8, "highest_NQR_line_MHz": 19.4}}}, "structure": {"cell": {"a": 3.848, "c": 9.235}, "sites": [["Tm", "1a", 0, 0, 0], ["Bi", "2h", 0.5, 0.5, 0.2661], ["O", "4i", 0, 0.5, 0.1452], ["Br", "1b", 0, 0, 0.5]], "relaxed_in": "r²SCAN", "starting_structure": "a measured one from the Crystallography Open Database"}, "ground_state": {"method": "r²SCAN", "program": "our DFT code", "energy_above_hull_meV_per_atom": 0, "magnetic_order_without_4f_moments": "none"}, "notes_on_the_results": {"notes": ["In 10²¹ V/m², Vzz comes out as −2.33 (asymmetry 0.00) at Tm. That isn't given as a value, since the 4f electrons are frozen as a round shell, which leaves out their own gradient.", "By Löwdin's projections, Bi's p orbital along the axis of Vzz holds 0.68 electrons, and the two across it 0.54 each on average. These counts move charge from anions to cations, so they compare only between sites with like neighbours, and to about 0.03 electron. In our tests an imbalance of under 0.2 electron followed the gradient poorly.", "Where the asymmetry is near 1, Vzz's sign and axis say little.", "The remaining notes are on the crystal's structure and ground state.", "The ground state's band edges weren't searched for again with spin–orbit coupling, so its gap with that may be too wide."]}, "run_times": {"this_property": ["Our DFT code, r²SCAN single point with electric field gradients (8 atoms, 294 k-points, 800 eV cutoff): 9 s on 4 vCPUs (AMD EPYC).", "Our DFT code, r²SCAN single point (8 atoms, 294 k-points): 7 s on 4 vCPUs (AMD EPYC).", "Together these used 64 vCPU-seconds."]}}